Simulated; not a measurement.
{"formula": "SrCa2O3", "space_group": "P-3m1", "property": "point defect", "of": {"defect": "Cl on O's site", "site": ["O", "1b", 0, 0, 0.5]}, "method": {"name": "r²SCAN supercell at one k-point, searched from several starting structures in PBEsol, corrected for its size, and set against HSE06's band edges", "program": "VASP 6.6.1, with our DFT code for the band edges and the permittivity, and pydefect 0.10.1 for the correction"}, "notes": ["The remaining notes are on the crystal's structure and ground state.", "The gap in r²SCAN is typically 20 to 30% too narrow, by our tests."], "caution": "Some of these results are doubtful; see the notes after them.", "values": {"host_band_gap_eV": 5.0, "stable_charges": [1, 0], "transition_levels": [{"charges": "+1/0", "above_valence_band_eV": 4.97, "below_conduction_band_eV": 0.03, "kind": "shallow donor"}], "formation_energy_with_fermi_level_at_valence_band_top_eV": {"+1": -2.22, "0": 2.75}, "formation_energy_with_fermi_level_in_mid_gap_eV": 0.28, "growth_for_these_energies": {"favours_the_defect": "most", "chemical_potentials_from_elements_at_0_K_eV": {"Cl": -4.38, "O": -5.95}, "in_equilibrium_with": ["the phases into which the crystal would decompose, in its place", "elemental Sr", "solid SrO from the Materials Project", "solid Sr₄OCl₆ from the Materials Project"]}}, "structure": {"cell": {"a": 3.474, "c": 8.536}, "sites": [["Sr", "1a", 0, 0, 0], ["Ca", "2d", "1/3", "2/3", 0.3401], ["O", "1b", 0, 0, 0.5], ["O", "2d", "1/3", "2/3", 0.8198]], "relaxed_in": "r²SCAN", "starting_structure": "a calculated one from the Open Quantum Materials Database"}, "ground_state": {"method": "r²SCAN", "program": "our DFT code", "energy_above_hull_meV_per_atom": 25, "magnetic_order": "none"}, "notes_on_the_results": {"notes": ["Charges from +1 to −1 were calculated, in a supercell of 54 atoms whose images lie 10.4 Å apart. There, at one mean-value k-point, away from Γ, VASP relaxed ten defect structures with PBEsol, and then, with r²SCAN, the best at each charge that the defect held. A relaxation stops, often at its first step in the second functional, once it is predicted to gain under 4 meV more in the first or 8 meV in the second, and that gain is counted. One that runs out of steps may have up to 50 meV left. The size correction (after Kumagai and Oba) uses a static permittivity of 15.2 to 15.3 by axis. Of two sites it is on the one that is lowest at a charge of +1, by 0.18 eV in PBEsol. Its other charges were started only there, and on another site its levels may differ.", "Aligned by the mean electrostatic potential, HSE06's valence-band top lies 0.73 eV below r²SCAN's, and its conduction-band bottom 0.35 eV above r²SCAN's, whose gap is 3.92 eV with the supercell's settings. Unless it is said below, a deep level stays put while those edges move, so its depth changes by that edge's shift.", "The level (+1/0) is shallow: no deeper state of its electron was found by a search that began in PBEsol, and a hydrogen-like model with a calculated band mass of 0.55 free-electron masses binds it by roughly 0.032 eV.", "At a charge of +1, it has 6 Ca at 2.64 Å, where O had 6 Ca at 2.43 Å.", "These energies put the crystal 25 meV per atom above its competing phases of other formulas, which is within the functional's error, so it is taken as level with them, which narrows the chemical potentials' range or fixes them.", "At a charge of −1 the extra electrons spread widely from each of the search's usual starting structures that settled in PBEsol, whose conduction band lies too low. So three distorted starting structures were relaxed again at a k-point where that band lies 0.56 eV higher. None gave a settled structure with those electrons localised in the gap. A DX centre isn't ruled out.", "Cl₂ and O₂ are taken as no richer than at 1000 K and 1 bar, and all else is at 0 K. With the Fermi level less than 2.22 eV above the valence-band top its energy is below zero, so it would form until it had pushed the Fermi level back.", "Only the nearest neighbours are listed, so longer bonds may be left out. HSE06 often makes so wide a gap too narrow, by a few tenths of an eV or, in the widest, by over 2 eV, so levels may lie further from one edge or both than is given, and one just inside the true gap may be missed. The edges' error also passes into the formation energies of charged states, and of those with a shallow or localised carrier."], "on_the_method": {"known_error": "Twenty donors' levels were 0.15 eV from measured ones on average, but the seven deeper than 0.1 eV were 0.4 off and the worst 1.4; formation energies were 0.5 eV off for Schottky and Frenkel pairs, nearly all in halides, and a like calculation of neutral oxygen vacancies was 0.8 eV off."}}, "run_times": {"this_property": ["Our DFT code, r²SCAN single point (6 atoms, 144 k-points): 4 s on 4 vCPUs (AMD EPYC).", "Our DFT code, HSE06 single point with band energies (6 atoms, 81 k-points, bands at 1 k-point): 15 s on 16 vCPUs (AMD EPYC).", "Our DFT code, r²SCAN single point with band energies (6 atoms, 243 k-points, bands at 4 k-points): 5 s on 4 vCPUs (AMD EPYC).", "Our DFT code, r²SCAN DFPT Γ-point phonons, permittivity and Born charges with their ground state (6 atoms, 144 k-points, further k-points of its own for the field's response): 31 s on 4 vCPUs (AMD EPYC).", "pydefect, finite-size charge corrections, 9 runs: 2 s each on 4 vCPUs (AMD EPYC), summing to 18 s.", "Its runs, timed or not, include those on the perfect crystal, and any on an element, but not those behind its hull of competing phases."]}}